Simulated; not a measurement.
{"formula": "Sc5Co2Cu", "space_group": "I4/mcm", "property": "electric field gradients and quadrupole couplings", "method": {"name": "r²SCAN", "program": "dft", "known_error": "In our tests on 74 crystals, none a known magnet or with a U, 83 quadrupole couplings lay typically 10% from the measured ones, but small ones can be far off, and in four salts with nearly degenerate d orbitals Fe's Mössbauer splittings were mostly 1.6 to 3 times too large."}, "notes": ["The gradients are for atoms at rest. Vzz is the tensor's principal value of largest size. A coupling is the size of eQVzz/h, for the isotope's tabulated quadrupole moment Q (Stone, IAEA, INDC(NDS)-0833, 2021). A site's number counts its element's sites in the structure's order.", "The gradients are those of the magnetic state, whose order, uneven filling of the orbitals or slight distortion can give a site a gradient or an asymmetry that the structure's symmetry forbids. Where it makes a site's atoms differ, the largest is given. An NQR line leaves out the hyperfine field of that order, which would split it.", "The remaining notes are on the crystal's structure and ground state.", "r²SCAN puts the magnetic metals Cr, Fe and Co too low in energy beside many of their compounds, so one that has been made can seem unstable, most of all where that element is among its competing phases."], "caution": "Some of these results are doubtful; see the notes after them.", "structure": {"cell": {"a": 7.094, "c": 11.634}, "sites": [["Sc", "4c", 0, 0, 0], ["Sc", "16l", 0.1587, 0.6587, 0.1399], ["Co", "8h", 0.3633, 0.8633, 0], ["Cu", "4a", 0, 0, 0.25]], "relaxed_in": "r²SCAN", "starting_structure": "a calculated one from the Alexandria database"}, "values": {"sites": {"Sc1": {"Vzz_1e21_V_per_m2": 2.86, "asymmetry": 0.0, "isotope": "45Sc", "quadrupole_coupling_size_MHz": 15.2, "highest_NQR_line_MHz": 3.26}, "Sc2": {"Vzz_1e21_V_per_m2": 0.64, "asymmetry": 0.02, "isotope": "45Sc", "quadrupole_coupling_size_MHz": 3.41, "highest_NQR_line_MHz": 0.731}, "Co": {"Vzz_1e21_V_per_m2": -3.33, "asymmetry": 0.5, "isotope": "59Co", "quadrupole_coupling_size_MHz": 33.8, "highest_NQR_line_MHz": 7.06}, "Cu": {"Vzz_1e21_V_per_m2": 2.0, "asymmetry": 0.0, "Vzz_axis": "along c (towards a neighbouring Sc)", "isotope": "63Cu", "quadrupole_coupling_size_MHz": 10.6, "highest_NQR_line_MHz": 5.32}}}, "ground_state": {"method": "r²SCAN", "program": "dft", "energy_above_hull_meV_per_atom": 72, "magnetic_order": "ferromagnetic"}, "notes_on_the_results": {"notes": ["By Löwdin's projections, Cu's d orbitals hold 9.72 electrons, and dxy + dx²−y² − (dxz + dyz)/2 − dz² is +0.01, with z along the axis of Vzz. These counts move charge from anions to cations, so they compare only between sites with like neighbours, and to about 0.03 electron. A positive imbalance makes Vzz more positive, but uneven p orbitals, which aren't counted, often outweigh it.", "At Sc1, Sc2 and Co, a coarser mesh of k-points may change the gradient by up to a quarter, or by 0.04 × 10²¹ V/m² where it is small.", "The remaining notes are on the crystal's structure and ground state.", "DFT often gives a metal weak moments that the real one lacks, so this one's may not be real."]}, "run_times": {"this_property": ["r²SCAN single point with electric field gradients, 2 runs (16 atoms, spin-polarised): 82 s (7×7×7 k-mesh) and 2.5 min (9×9×9 k-mesh) on 16 vCPUs (Intel Xeon).", "r²SCAN single point (16 atoms, 300 k-points, spin-polarised): 58 s on 16 vCPUs (AMD EPYC).", "Together these used 77 vCPU-minutes."]}}